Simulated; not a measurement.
{"formula": "CaMg2Al2", "space_group": "I4/mmm", "property": "optical response and colour of a metal", "method": {"name": "r²SCAN", "program": "dft", "known_error": "In our tests on 21 metals, its reflectance near 633 nm missed the measured one by 4 percentage points in the median, but by 19 to 28 in copper, TiN and AuAl₂, and in an earlier test by 38 in VN."}, "notes": ["The spectrum is that of independent particles, without local fields or spin–orbit coupling. The free electrons' damping isn't calculated, but taken as 0.1 eV. The transitions between bands are smeared by 0.1 eV, and their lifetimes, which would smooth peaks and dips, are left out.", "A reflectance is a flat surface's at normal incidence, and the colour is that of its mirror reflection in daylight. They and ε are means over polarisations. The film is free-standing and has that mean ε, and the sunlight is AM1.5G. The sphere is far smaller than the wavelength, and a value for a range is a mean over photon energy. The dip is the lowest clear local minimum from 390 to 750 nm, and its place is only rough.", "The lowest plasmon is taken as the first energy at which ε₁ rises through zero with an ε₂ under 2, or under 5 if that zero is sharp. The strongest peak of energy loss can lie far higher. Over 8 eV ε₁ often grazes zero, so the plasmon can be many eV wide, and another zero could have counted. Its energy hasn't been tested against measurement."], "values": {"unscreened_plasma_energy_of_free_electrons_eV": 5.21, "least_unscreened_plasma_energy_over_polarisations_eV": 3.98, "polarisation_of_plasmon_and_onset": "across c", "lowest_plasmon_eV": 11.88, "interband_onset_eV": null, "reflectance_percent": {"450 nm": 57, "550 nm": 55, "633 nm": 66, "650 nm": 68}, "permittivity_at_633_nm": {"ε1": -10, "ε2": 15}, "dip_in_reflectance": {"wavelength_nm": 520, "reflectance_percent": 51}, "interband_ε2": {"0.5 eV": 20, "0.75 eV": 17, "1 eV": 33, "1.25 eV": 23, "1.5 eV": 34, "2 eV": 13, "3 eV": 14, "5 eV": 2.9}, "plasmonic_quality_−ε1/ε2_at_633_nm": 0.7, "colour_CIELAB": {"L*": 80, "a*": 9, "b*": -1, "C*": 9}, "sunlight_absorbed_by_an_opaque_piece_percent": 36, "daylight_through_a_10_nm_film_percent": 29, "width_of_hyperbolic_range_eV": 0.0, "absorption_of_a_small_sphere_in_water_um2_per_um3": {"400 to 700 nm": 16, "700 to 1350 nm": 4.8}, "mean_interband_ε2_from_800_to_2500_nm": 25}, "structure": {"cell": {"a": 4.412, "c": 12.386}, "sites": [["Ca", "2a", 0, 0, 0], ["Mg", "4d", 0, 0.5, 0.25], ["Al", "4e", 0, 0, 0.3969]], "relaxed_in": "r²SCAN", "starting_structure": "a calculated one from the Alexandria database"}, "ground_state": {"method": "r²SCAN", "program": "dft", "energy_above_hull_meV_per_atom": 95, "magnetic_order": "none"}, "notes_on_the_results": {"notes": ["The free electrons' plasma energy is 5.21 eV (5.7 across c and 4.0 along c). The plasmon is given for light polarised across c, where the crystal conducts best. With the transitions between bands, the lowest plasmon lies at 11.88 eV, where that polarisation's ε₁ rises through zero and ε₂, with the free electrons' part, is 0.09.", "Up to 8 eV, the mean ε₂ of the transitions between bands has local peaks of 33 at 1.0 eV, 35 at 1.6 eV and 18 at 2.6 eV. For light polarised across c, the ε₂ of the transitions between bands is already over 1 at 0.3 eV, the lowest energy that is looked at, so no onset is given. A clear window, in which it stays under 1 just above the plasmon, is looked for only where the plasmon lies under 5 eV.", "Between 0.5 and 5 eV, a small sphere of it in water absorbs with its most prominent peak at 2.28 eV, where its cross-section for each volume is 20 μm² per μm³ and ε is −3.5 + 9.9i for the polarisation that absorbs most. By 5 eV that cross-section has risen further, to 167. The sphere's plasmon needs ε₁ near −3.5 and a small ε₂.", "From 0.61 eV to 0.99 eV, ε₁ is negative for one polarisation and positive for another, and that is the widest of several such stretches. But to count as hyperbolic it has to be larger in size than ε₂ in both, and no such range is 0.05 eV wide. Within that stretch it comes nearest at 0.80 eV, where ε is −30 + 18i across c and 26 + 36i along c."]}, "run_times": {"this_property": ["r²SCAN single point with independent-particle optics (5 atoms, 512 k-points, 59 bands, k·p interpolation between the k-points): 46 s on 4 vCPUs (AMD EPYC)."]}}